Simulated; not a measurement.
{"formula": "ScCo3B2", "space_group": "P6/mmm", "property": "plasma frequency and Fermi velocity", "method": {"name": "r²SCAN", "program": "The DFT code and BoltzTraP2 26.3.1", "known_error": "In our tests on 28 metals, its plasma frequencies missed the measured ones by 13% in the median and were mostly too high, most of all in the magnets Fe and FeSn, at 1.7 and 2.6 times the measured."}, "notes": ["BoltzTraP2 interpolated the bands from 728 irreducible k-points. The sums over the Fermi surface are at 300 K, without spin–orbit coupling. The plasma frequency is Drude's, unscreened. All electrons are taken to have one mean free path λ, which isn't calculated. Correlations that make electrons heavier are left out.", "These are the figures of the magnetic order that is given, and can change much with that order.", "The remaining notes are on the crystal's structure and ground state.", "r²SCAN puts the magnetic metals Cr, Fe and Co too low in energy beside many of their compounds, so one that has been made can seem unstable, most of all where that element is among its competing phases.", "r²SCAN can give a metal moments that are too large, or that the real one lacks, and can choose the wrong order."], "structure": {"cell": {"a": 4.917, "c": 2.892}, "sites": [["Sc", "1a", 0, 0, 0], ["Co", "3g", 0.5, 0, 0.5], ["B", "2c", "1/3", "2/3", 0]], "relaxed_in": "r²SCAN", "starting_structure": "a measured one from the Crystallography Open Database"}, "values": {"plasma_frequency_eV": 3.06, "rms_fermi_velocity_1e5_m_per_s": 3.27, "resistivity_times_mean_free_path_1e-16_ohm_m2": 18.8, "lowest_plasma_frequency_eV": 2.07, "highest_plasma_frequency_eV": 4.43, "resistivity_times_mean_free_path_along_best_axis_1e-16_ohm_m2": 9.67, "resistivity_times_mean_free_path_along_worst_axis_1e-16_ohm_m2": 35.7}, "ground_state": {"method": "r²SCAN", "program": "dft", "energy_above_hull_meV_per_atom": 7, "magnetic_order": "antiferromagnetic"}, "notes_on_the_results": {"notes": ["The plasma frequency is 2.07 eV in the ab plane and 4.43 along c, with a root mean square of 3.06.", "The resistivity times λ is 35.7 × 10⁻¹⁶ Ω m² in the ab plane and 9.67 along c, with a harmonic mean of 18.8."]}, "run_times": {"this_property": ["r²SCAN single point with band energies, 6 runs (12 atoms, 850 k-points, spin-polarised): from 38 s (bands at 320 k-points) to 2.0 min (bands at 297 k-points) on 16 vCPUs, summing to 5.8 min.", "BoltzTraP2, band interpolation and Boltzmann transport, 3 runs (12 atoms, 16 bands): from 5 s (120 irreducible k-points) to 9 s (728 irreducible k-points) on 4 vCPUs (Intel Xeon), summing to 20 s.", "Together these used 94 vCPU-minutes."]}}